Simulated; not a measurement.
{"formula": "SiC", "space_group": "R3m", "property": "relaxed structure and formation energy", "method": {"name": "r²SCAN", "program": "dft", "known_error": "On alloys and other crystals with few anions or none in our tests, it missed measured formation enthalpies by 0.05 eV per atom and volumes by 1.5% on average. Its competing phases and elements may have used one too. Put on one zero, their energies agreed within 0.13 meV per atom in nine of ten, but about one magnetic run in fifty ended in another state."}, "notes": ["A learned potential took the relaxation's first steps, and DFT finished it. No distortion of lower symmetry was looked for, except any that an order of spins or orbitals brings, so the crystal may be unstable against one.", "The hull is built from a list of measured and predicted phases of these elements, in the same method. Most of those were relaxed by a learned potential and then loosely by DFT, which in a few left the potential's cell as it was.", "A label such as Si1 counts that element's sites, in the structure's order.", "The formation energy is relative to diamond Si and graphite.", "The list of phases keeps few compounds that are far from stable, so others may well be bound, and the lowest mixture would then be lower.", "The relaxed crystal is itself among the listed phases, one from the Materials Project.", "The gap in r²SCAN is typically 20 to 30% too narrow, by our tests."], "caution": "Some of these results are doubtful; see the notes after them.", "values": {"formation_energy_eV_per_atom": -0.3, "energy_above_hull_meV_per_atom": 0, "cohesive_energy_eV_per_atom": 6.44, "band_gap_eV": 2.21, "gap_is_direct": false, "least_direct_gap_eV": 3.37, "density_g_per_cm3": 3.22, "volume_Å3_per_atom": 10.33, "magnetic_order": "none", "dimensions_of_bonding": 3, "is_polar": true, "nearest_neighbours_Å": {"Si–C": 1.88}, "neighbours": {"Si1, Si2, Si3, Si4, Si5, Si6, Si7, Si8, Si9, Si10, Si11, Si12, Si13, Si14, Si15, Si16, Si17, Si18 and Si19": "4 C at 1.88 to 1.89 Å [SiC₄ tetrahedron]", "C1, C2, C3, C4, C5, C6, C7, C8, C9, C10, C11, C12, C13, C14, C15, C16, C17, C18 and C19": "4 Si at 1.88 to 1.89 Å"}, "shortest_distances_of_other_pairs_Å": {"Si–Si": 3.08}, "lowest_mixture_of_other_formulas": [{"formula": "C", "share_of_atoms": 0.5}, {"formula": "Si", "share_of_atoms": 0.5}], "energy_above_that_mixture_meV_per_atom": -300}, "measured": ["Measured on SiC (phase not stated): band gap 3.0 eV (indirect, at low temperature).", "Measured on SiC (2H, P63mc): band gap 3.3 eV (298 K, indirect, approximate).", "Measured on SiC (2H, P63mc): band gap 3.33 eV.", "Measured on SiC (zinc blende, F-43m): cohesive energy 1185 kJ/mol.", "Measured on SiC (zincblende, F-43m): cohesive energy 6.37 eV per atom.", "Measured on SiC (phase not stated): cohesive energy 1227.7 kJ/mol.", "Measured on SiC (6H, P63mc): density 3210 kg/m³, or 3.21 g/cm³ (300 K).", "Measured on SiC (2H wurtzite, P63mc): density 3.2 g/cm³ (single crystal, X-ray density, X-ray diffraction).", "Measured on SiC (phase not stated): density 3.17 g/cm³ (293 K).", "Measured on SiC (phase not stated): formation enthalpy -65.3 kJ/mol (298 K, marked uncertain).", "Measured on SiC (cubic, beta, F-43m): formation enthalpy -65.3 kJ/mol (298.15 K).", "Measured on SiC (cubic, F-43m): smallest direct gap 6.0 eV (300 K).", "Measured on SiC (P3m1): volume 10.33 Å³/atom (diffraction).", "Measured on SiC (P3m1): volume 10.34 Å³/atom (diffraction).", "Measured on SiC (P3m1): volume 10.35 Å³/atom (diffraction)."], "structure": {"cell": {"a": 3.079, "c": 143.503}, "sites": [["Si", "3a", 0, 0, 0], ["Si", "3a", 0, 0, 0.0351], ["Si", "3a", 0, 0, 0.0877], ["Si", "3a", 0, 0, 0.1404], ["Si", "3a", 0, 0, 0.193], ["Si", "3a", 0, 0, 0.2456], ["Si", "3a", 0, 0, 0.2983], ["Si", "3a", 0, 0, 0.3509], ["Si", "3a", 0, 0, 0.4035], ["Si", "3a", 0, 0, 0.4386], ["Si", "3a", 0, 0, 0.5088], ["Si", "3a", 0, 0, 0.5439], ["Si", "3a", 0, 0, 0.614], ["Si", "3a", 0, 0, 0.6491], ["Si", "3a", 0, 0, 0.7193], ["Si", "3a", 0, 0, 0.7895], ["Si", "3a", 0, 0, 0.8246], ["Si", "3a", 0, 0, 0.8947], ["Si", "3a", 0, 0, 0.9298], ["C", "3a", 0, 0, 0.0132], ["C", "3a", 0, 0, 0.0483], ["C", "3a", 0, 0, 0.1009], ["C", "3a", 0, 0, 0.1535], ["C", "3a", 0, 0, 0.2062], ["C", "3a", 0, 0, 0.2588], ["C", "3a", 0, 0, 0.3115], ["C", "3a", 0, 0, 0.3641], ["C", "3a", 0, 0, 0.4167], ["C", "3a", 0, 0, 0.4518], ["C", "3a", 0, 0, 0.5219], ["C", "3a", 0, 0, 0.557], ["C", "3a", 0, 0, 0.6272], ["C", "3a", 0, 0, 0.6623], ["C", "3a", 0, 0, 0.7325], ["C", "3a", 0, 0, 0.8026], ["C", "3a", 0, 0, 0.8377], ["C", "3a", 0, 0, 0.9079], ["C", "3a", 0, 0, 0.943]], "relaxed_in": "r²SCAN", "before_relaxation": {"source": "a calculated one from the Materials Project", "space_group": "R3m", "cell": {"a": 3.077, "c": 143.422}, "sites": [["Si", "3a", 0, 0, 0], ["Si", "3a", 0, 0, 0.0351], ["Si", "3a", 0, 0, 0.0877], ["Si", "3a", 0, 0, 0.1404], ["Si", "3a", 0, 0, 0.193], ["Si", "3a", 0, 0, 0.2456], ["Si", "3a", 0, 0, 0.2983], ["Si", "3a", 0, 0, 0.3509], ["Si", "3a", 0, 0, 0.4035], ["Si", "3a", 0, 0, 0.4386], ["Si", "3a", 0, 0, 0.5088], ["Si", "3a", 0, 0, 0.5439], ["Si", "3a", 0, 0, 0.614], ["Si", "3a", 0, 0, 0.6491], ["Si", "3a", 0, 0, 0.7193], ["Si", "3a", 0, 0, 0.7895], ["Si", "3a", 0, 0, 0.8246], ["Si", "3a", 0, 0, 0.8947], ["Si", "3a", 0, 0, 0.9298], ["C", "3a", 0, 0, 0.0132], ["C", "3a", 0, 0, 0.0483], ["C", "3a", 0, 0, 0.1009], ["C", "3a", 0, 0, 0.1536], ["C", "3a", 0, 0, 0.2062], ["C", "3a", 0, 0, 0.2588], ["C", "3a", 0, 0, 0.3115], ["C", "3a", 0, 0, 0.3641], ["C", "3a", 0, 0, 0.4167], ["C", "3a", 0, 0, 0.4518], ["C", "3a", 0, 0, 0.5219], ["C", "3a", 0, 0, 0.557], ["C", "3a", 0, 0, 0.6272], ["C", "3a", 0, 0, 0.6623], ["C", "3a", 0, 0, 0.7325], ["C", "3a", 0, 0, 0.8027], ["C", "3a", 0, 0, 0.8377], ["C", "3a", 0, 0, 0.9079], ["C", "3a", 0, 0, 0.943]]}}, "notes_on_the_results": {"notes": ["One structure of this formula that might lie lower, SiC (a second form in space group R3m, with 98 atoms in its primitive cell), went uncalculated, so the energy above the hull may be too low.", "Another structure of this formula, a measured one (COD 9010158) in space group P6_3mc, is level with the crystal, and has nearly the same volume.", "No moments survive from a start with parallel spins.", "The band gap is indirect, from Γ to the zone-boundary point k = (0, 0.5, 1). The least direct gap lies at the zone-boundary point k = (0.5, 0, 0.5). Here k is in the reciprocal axes of the conventional cell."]}, "run_times": {"relaxation_and_ground_state": ["The learned potential PET-MAD, first guess at the structure, which DFT may not use (38 atoms): 11 s on 4 vCPUs (AMD EPYC).", "r²SCAN single point, 2 runs (38 atoms): 12 s (169 k-points) and 15 s (64 k-points, spin-polarised) on 16 vCPUs (AMD EPYC).", "r²SCAN relaxation (38 atoms, 64 k-points, 5 steps): 9 s on 16 vCPUs (AMD EPYC).", "r²SCAN single point with band energies, 2 runs (38 atoms, 64 k-points): 14 s (bands at 28 k-points) and 15 s (bands at 30 k-points) on 16 vCPUs (AMD EPYC).", "Together these used 18 vCPU-minutes."]}}